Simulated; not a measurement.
{"material": "amorphous Al₄₀Si₄₀Ca₂₀ oxide", "nominal_atomic_percent": {"Al": 15.38, "Ca": 7.69, "O": 61.54, "Si": 15.38}, "how_its_cells_were_made": "The learned potential PET-MAD-S 1.6 cooled 6 melts of about 104 atoms (starting temperature 4000 to 4400 K) at 89 to 96 K/ps, with its pressure corrected to DFT's, to 45% of their starting temperature, and then to 300 K in a few ps. VASP, in r²SCAN+rVV10 without spin, then relaxed each glass's atoms and volume at 0 K. Springs kept the hot anions from pairing. So fast a quench leaves more disorder than a real glass has, and the composition may really crystallise or unmix.", "cell": "Number 1 of 6. One cell's values scatter about the glass's.", "atoms_in_the_cell": {"Al": 16, "Ca": 8, "O": 64, "Si": 16}, "structure": {"method": "A learned potential's quench, last relaxed in r²SCAN+rVV10 by our DFT code.", "cubic_cell_side_angstrom": 11.16, "positions_angstrom": {"Al": [[1.23, 8.03, 5.02], [9.62, 3.23, 2.44], [6.77, 0.75, 8.48], [5.58, 9.03, 9.68], [4.52, 10.49, 4.41], [6.55, 3.63, 1.66], [1.33, 10.85, 4.84], [2.87, 10.2, 9.76], [7.0, 7.56, 11.1], [8.73, 0.3, 3.08], [3.41, 5.54, 9.72], [8.62, 4.82, 10.99], [3.13, 0.97, 0.9], [2.25, 3.11, 5.71], [9.53, 5.36, 7.31], [11.1, 10.58, 9.77]], "Ca": [[0.79, 9.47, 1.63], [7.18, 2.07, 5.04], [3.55, 9.04, 6.92], [9.02, 7.54, 5.4], [9.53, 6.66, 2.0], [1.87, 2.91, 8.96], [8.3, 8.7, 8.59], [2.06, 3.73, 2.72]], "O": [[8.38, 3.71, 1.25], [3.31, 1.91, 10.6], [0.46, 10.85, 6.35], [2.95, 7.91, 4.67], [7.96, 6.81, 3.62], [9.95, 10.74, 11.02], [7.54, 3.45, 7.01], [3.09, 8.38, 1.5], [6.23, 5.21, 2.3], [7.85, 4.14, 9.62], [2.78, 4.05, 7.11], [3.07, 6.03, 2.76], [10.34, 5.41, 10.97], [8.03, 9.17, 6.44], [5.33, 6.96, 3.93], [1.7, 4.92, 10.08], [10.11, 6.99, 7.62], [3.64, 1.98, 2.21], [3.95, 9.0, 9.19], [6.58, 10.28, 9.07], [1.55, 0.5, 1.47], [9.89, 5.05, 5.66], [6.45, 7.54, 9.45], [5.56, 8.67, 0.44], [8.29, 1.62, 8.76], [10.45, 0.08, 2.72], [5.6, 9.66, 5.52], [5.65, 3.03, 0.32], [0.07, 2.6, 1.98], [8.16, 8.84, 10.92], [3.51, 3.1, 4.44], [0.72, 7.19, 9.48], [4.14, 4.0, 9.5], [6.85, 0.49, 6.73], [1.21, 8.07, 6.85], [3.82, 10.6, 0.27], [0.21, 6.71, 4.42], [1.73, 1.88, 6.83], [7.81, 10.95, 4.49], [2.54, 10.86, 8.13], [8.78, 2.06, 3.4], [10.63, 9.3, 8.6], [7.89, 6.23, 0.48], [9.87, 3.87, 8.15], [1.37, 9.91, 10.52], [2.99, 10.5, 5.22], [7.88, 6.02, 7.04], [5.98, 2.78, 3.1], [1.25, 1.26, 3.97], [0.4, 0.87, 8.84], [9.91, 8.74, 1.61], [10.31, 4.74, 3.1], [5.39, 4.92, 7.16], [3.64, 5.64, 5.42], [1.1, 4.13, 4.76], [5.48, 1.75, 9.09], [5.04, 0.99, 4.47], [0.76, 9.38, 4.05], [1.25, 6.6, 0.9], [8.03, 10.69, 1.7], [3.77, 6.24, 0.12], [4.65, 10.05, 2.71], [6.73, 4.85, 4.91], [3.47, 6.34, 8.14]], "Si": [[0.18, 7.93, 8.12], [9.0, 9.8, 0.76], [3.78, 6.64, 4.18], [0.62, 6.0, 10.59], [8.42, 3.17, 8.46], [4.55, 2.19, 3.55], [6.86, 4.88, 6.55], [0.48, 1.12, 2.54], [2.85, 6.79, 1.28], [3.83, 5.26, 6.99], [11.0, 5.12, 4.54], [6.61, 5.95, 3.65], [4.77, 2.68, 10.18], [4.39, 9.41, 1.3], [7.08, 10.31, 5.81], [1.24, 0.48, 7.49]]}}, "density": {"method": "The volume that VASP's r²SCAN+rVV10 gave after the learned potential's quench.", "known_error": "It was 4% from the measured density (root mean square) in 45 oxide glasses and dense films.", "g_per_cm3": 2.66}, "thermal_conductivity": {"method": "Calculated by the harmonic theory of Allen and Feldman, in r²SCAN+rVV10 without spin, by our plane-wave PAW DFT code. That relaxed the cell's atoms again at its volume, to 0.003 eV/Å, and found its force constants by perturbation theory, at 500 eV and Γ. They were interpolated to 4×4×4 wavevectors, with the long-ranged forces of the Born charges. A mode's diffusivity sums its couplings to the others by the heat flux, and we gave that sum's delta function a Gaussian's standard deviation of 1.3 meV, which is four spacings of the lower half of the modes. The modes have Bose–Einstein statistics, and the structure is frozen at every temperature. Anharmonicity, the long free paths of sound waves, any electrons' heat and a film's interfaces are left out.", "known_error": "It usually reads low, and it failed its check on films. For about 55 bulk oxide glasses at room temperature, it gave a median 0.8 of the measured value, and 0.65 to 1.1 for eight in ten. About a quarter of those were measured as diffusivities, which we multiplied by our own heat capacities. For 19 oxide and nitride films the median was 0.8 too, but that range was 0.5 to 1.6, and it predicted the changes between one laboratory's films no better than assuming none. In–Zn and In–Ga–Zn oxides read 0.45 to 0.75, and no oxide of Hf or Zr could be checked. Other temperatures are nearly unchecked, and the cold values can be much lower still, as Si₃N₄'s was at 100 K.", "at_300_k_w_per_m_k": 0.993, "along_x_y_and_z_at_300_k_w_per_m_k": [0.936, 0.902, 1.14], "by_temperature_w_per_m_k": {"100 K": 0.483, "150 K": 0.683, "200 K": 0.822, "250 K": 0.921, "300 K": 0.993, "400 K": 1.09, "500 K": 1.15, "600 K": 1.18}}, "dielectric_response": {"method": "Perturbation theory in r²SCAN+rVV10 by our DFT code, on a shifted 2×2×2 mesh, with the ions' part from the harmonic modes at Γ. One soft mode can dominate that part in a cell.", "known_error": "These weren't themselves checked against measurements. In 356 oxide cells both constants were a median 2% above those of a method in VASP, whose static constant erred by about 25% against measured oxides. That one was 1.6 to 1.8 times too high for five of nine films with much La or Zr, and only 0.4 to 0.6 of the four highest measured constants, those of Nb₂O₅, SrTa₂O₆, LaLuO₃ and a bismuth borate.", "electronic_dielectric_constant": 2.51, "static_dielectric_constant": 6.21, "mean_born_charges_e": {"Al": 2.64, "Ca": 2.34, "O": -1.73, "Si": 3.1}}, "run_times": ["r²SCAN+rVV10 relaxation, perturbation theory with a field and Allen–Feldman sums in our DFT code (104 atoms): 563 s on 16 vCPUs (AMD EPYC)."]}